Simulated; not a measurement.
{"formula": "La4AsNSe2", "space_group": "P2/m", "property": "electric field gradients and quadrupole couplings", "method": {"name": "r²SCAN+rVV10", "program": "dft", "known_error": "In our tests on 74 crystals, 83 quadrupole couplings of various elements lay typically 10% from the measured ones, and within 25% four times in five, though small ones can be far off."}, "notes": ["The gradients are for atoms at rest. Vzz is the tensor's principal value of largest size. A coupling is the size of eQVzz/h, for the isotope's tabulated quadrupole moment Q (Stone, IAEA, INDC(NDS)-0833, 2021). A site's number counts its element's sites in the structure's order."], "caution": "Some of these results are doubtful; see the notes after them.", "structure": {"cell": {"a": 7.2, "b": 4.139, "c": 7.368, "beta": 108.9}, "sites": [["La", "2m", 0.2819, 0, 0.7862], ["La", "2n", 0.2667, 0.5, 0.2249], ["As", "1a", 0, 0, 0], ["N", "1e", 0.5, 0.5, 0], ["Se", "1f", 0, 0.5, 0.5], ["Se", "1g", 0.5, 0, 0.5]], "relaxed_in": "r²SCAN+rVV10", "starting_structure": "a calculated one from the Alexandria database"}, "values": {"sites": {"La1": {"Vzz_1e21_V_per_m2": -4.32, "asymmetry": 0.25, "isotope": "139La", "quadrupole_coupling_size_MHz": 21.5, "highest_NQR_line_MHz": 4.58}, "La2": {"Vzz_1e21_V_per_m2": 3.9, "asymmetry": 0.52, "isotope": "139La", "quadrupole_coupling_size_MHz": 19.4, "highest_NQR_line_MHz": 4.04}, "As": {"Vzz_1e21_V_per_m2": 1.13, "asymmetry": 0.09, "Vzz_axis": "at 54° to its shortest bond (to La)", "isotope": "75As", "quadrupole_coupling_size_MHz": 8.51, "highest_NQR_line_MHz": 4.26}, "N": {"Vzz_1e21_V_per_m2": -0.56, "asymmetry": 0.2, "isotope": "14N", "quadrupole_coupling_size_MHz": 0.276, "highest_NQR_line_MHz": 0.22}, "Se1": {"Vzz_1e21_V_per_m2": 2.23, "asymmetry": 0.71}, "Se2": {"Vzz_1e21_V_per_m2": -1.76, "asymmetry": 0.24}}}, "ground_state": {"method": "r²SCAN+rVV10", "program": "dft", "energy_above_hull_meV_per_atom": 89, "magnetic_order": "none"}, "notes_on_the_results": {"notes": ["By Löwdin's projections, As's p orbital along the axis of Vzz holds 1.30 electrons, and the two across it 1.29 each on average. These counts move charge from anions to cations, so they compare only between sites with like neighbours, and to about 0.03 electron. In our tests an imbalance of under 0.2 electron followed the gradient poorly.", "At La1, La2, N, Se1 and Se2, a coarser mesh of k-points may change the gradient by up to a quarter, or by 0.04 × 10²¹ V/m² where it is small."]}, "run_times": {"this_property": ["r²SCAN+rVV10 single point with electric field gradients, 2 runs (8 atoms): 20 s (972 k-points) and 49 s (1,936 k-points) on 16 vCPUs (AMD EPYC).", "r²SCAN+rVV10 single point (8 atoms, 420 k-points): 19 s on 16 vCPUs (AMD EPYC).", "Together these used 23 vCPU-minutes."]}}